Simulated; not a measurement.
{"formula": "Ti2ZnGa3", "space_group": "Cmmm", "property": "electron–phonon coupling and superconductivity", "method": {"name": "Harmonic phonons and their coupling to the electrons by linear response in r²SCAN, without spin–orbit coupling, and then the isotropic Eliashberg equations, with an assumed μ* of 0.13, the conventional value (arXiv:cond-mat/9604124), which we take at the phonons' root mean square energy", "program": "dft", "known_error": "In our tests on 39 superconductors it gave 0.3 to 5.5 times the measured transition temperature, and typically 1.3 times, on 20 its λ was typically 1.5 times the value inferred from experiment, and a few metals that hardly superconduct, or don't, got transitions of up to 12 K."}, "notes": ["The mesh of phonons stands for a supercell 11 Å wide. The electrons' smearing of 0.4 eV, with which the phonons were calculated, can hide a weak charge-density wave. For the sums over the Fermi surface, the phonons and their coupling were interpolated onto a much denser mesh.", "A transition temperature of zero means that none was found down to 0.1 K."], "caution": "Some of these results are doubtful; see the notes after them.", "values": {"electron_phonon_coupling_lambda": 0.25, "lambda_by_the_element_that_moves": {"Ti": 0.1, "Zn": 0.03, "Ga": 0.11}, "three_lowest_branches_share_of_lambda_percent": 16, "most_strongly_coupled_share_of_the_zone_that_gives_half_of_lambda_percent": 45, "superconducting_temperature_K": 0.0, "superconducting_temperature_at_other_mu_star_K": {"0.10": 0, "0.16": 0}, "superconducting_temperature_anisotropic_K": 0.0, "sommerfeld_coefficient_with_phonon_enhancement_mJ_per_K2_per_mol_of_formula_units": 7.5, "states_of_both_spins_at_fermi_level_per_eV_per_atom": 0.42, "plasma_energy_eV": 4.5, "root_mean_square_fermi_speed_1e6_m_per_s": 0.52, "coupling_weighted_logarithmic_mean_phonon_energy_meV": 22, "coupling_weighted_root_mean_square_phonon_energy_meV": 26, "lambda_times_mean_square_phonon_energy_meV2": 160, "phonon_energy_below_which_half_of_lambda_lies_meV": 22, "highest_phonon_energy_meV": 38}, "structure": {"cell": {"a": 3.792, "b": 12.101, "c": 3.967}, "sites": [["Ti", "4i", 0, 0.3421, 0], ["Zn", "2c", 0.5, 0, 0.5], ["Ga", "2a", 0, 0, 0], ["Ga", "4j", 0, 0.1731, 0.5]], "relaxed_in": "r²SCAN", "starting_structure": "a calculated one from the Alexandria database"}, "ground_state": {"method": "r²SCAN", "program": "dft", "energy_above_hull_meV_per_atom": 0, "magnetic_order": "none"}, "notes_on_the_results": {"notes": ["With an eighth of the points on the mesh for the Fermi surface, λ comes out within 1%. The full mesh's density of states is within 3% of the converged one. The phonons' own mesh wasn't refined. The phonons were calculated directly at none of the wavevectors that would double the primitive cell, so an instability there could be missed."]}, "run_times": {"this_property": ["r²SCAN single point, 2 runs (6 atoms): 4 s (120 k-points) and 9 s (972 k-points) on 4 vCPUs.", "r²SCAN relaxation (6 atoms, 400 k-points, 2 steps): 10 s on 4 vCPUs (Intel Xeon 6975P-C).", "r²SCAN DFPT electron–phonon coupling with its ground state, Boltzmann resistivity and Eliashberg equations (6 atoms, 405 k-points, 15-point q-mesh, 7,680-point fine k- and q-mesh): 9.2 min on 60 vCPUs (AMD EPYC).", "Together these used 9.3 vCPU-hours."]}}